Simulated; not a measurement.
{"formula": "BaTiO3", "space_group": "R3m", "property": "point defect", "of": {"defect": "Al on Ti's site"}, "method": {"name": "HSE06 supercell at one k-point, with the atoms relaxed from where r²SCAN left them after a search in PBEsol, and corrected for its size, with r²SCAN's changes of energy in a larger supercell of 130 atoms", "program": "VASP 6.6.1, with our DFT code for the band gap and the permittivities, and pydefect 0.10.1 for the correction", "known_error": "Only two deep acceptors' levels were checked, which were 0.06 and 0.13 eV deeper than measured; it binds localised holes less deeply than our study in r²SCAN, by up to 2 eV in the widest gaps; those tests had no larger supercell and no relaxation in the hybrid."}, "notes": ["Charges from +1 to −1 were calculated, in a supercell of 60 atoms whose images lie 9.8 Å apart. There, at one mean-value k-point, away from Γ, VASP relaxed 13 defect structures with PBEsol, and then, with r²SCAN, the best at each charge that the defect held. A relaxation stops, often at its first step in the second functional, once it is predicted to gain under 4 meV more in the first or 8 meV in the second, and that gain is counted. One that runs out of steps may have up to 50 meV left. The size correction (after Kumagai and Oba) uses a static permittivity of 24 to 46 by axis.", "This Al has no valence electron left to give once the defect's charge is −1, so at +1 the further holes are on the host's atoms, some of which may have formed a new bond. Only the nearest neighbours are listed, so longer bonds may be left out.", "In such a compound of Ti, HSE06's gap may be too wide as well as too narrow, and the levels' depths err with it.", "The remaining notes are on the crystal's structure and ground state.", "The gap in r²SCAN is typically 20 to 30% too narrow, by our tests."], "caution": "Some of these results are doubtful; see the notes after them.", "structure": {"cell": {"a": 5.68, "c": 6.994}, "sites": [["Ba", "3a", 0, 0, 0], ["Ti", "3a", 0, 0, 0.4865], ["O", "9b", 0.1635, 0.8365, 0.3496]], "relaxed_in": "r²SCAN", "starting_structure": "a measured one from the Crystallography Open Database"}, "values": {"host_band_gap_eV": 4.2, "stable_charges": [1, -1], "further_charges_may_be_stable": true, "transition_levels": [{"charges": "+1/-1", "above_valence_band_eV": 0.91, "below_conduction_band_eV": 3.29}]}, "ground_state": {"method": "r²SCAN", "program": "our DFT code", "energy_above_hull_meV_per_atom": 0, "magnetic_order": "none"}, "notes_on_the_results": {"notes": ["VASP then relaxed the perfect cell and three of the defect's structures in HSE06, on the same lattice. The perfect cell's atoms moved by up to 0.03 Å, which gained 0.14 eV, and the defect's structures were given the same moves beforehand. The valence-band top is the perfect cell's highest level, moved by r²SCAN's step from its k-point to the true top. The gap of 4.20 eV is HSE06's by our DFT code on r²SCAN's structure, plus the 0.24 eV by which relaxing widened it at the cell's k-point.", "With r²SCAN, VASP also relaxed the states that are stable or nearly so in a larger supercell, of 130 atoms whose images lie 12.7 Å apart, and corrected them likewise. That changed their energies by +0.19 eV at +1, 0.00 eV at 0 and +0.11 eV at −1. HSE06 wasn't run in that cell, and its energies at those charges are given the same changes.", "As the Fermi level rises through the gap, the defect's charge goes from +1 to −1. (+1/−1) lies 0.91 eV above the valence-band top and 3.29 eV below the conduction-band bottom. It takes more than one electron at once, but there the charge 0 lies 0.09 eV higher, so near that a negative U isn't shown.", "Counting from the valence-band top, the study from r²SCAN's energies, in HSE06's gap of 3.96 eV on r²SCAN's structure, has (+1/0) unsettled at 0.61 eV; (0/−1) at 0.78 eV. That study's energy at a charge of 0 isn't plain r²SCAN's, whose self-interaction tends to spread a carrier. The trapped hole's energy is taken from its orbital, as calculated in the same structure without that carrier.", "At a charge of −1, it has 6 O at 1.94 to 2.10 Å, where Ti had 6 O at 1.84 to 2.20 Å. At a charge of +1, it has 6 O at 1.80 to 2.37 Å, where Ti had 6 O at 1.84 to 2.20 Å, and 2 O atoms have moved 0.7 Å towards the defect's site.", "The defect's own relaxation in HSE06 gained 0.19 eV at +1, 0.06 eV at 0 and 0.03 eV at −1. With self-interaction taken out, the study in r²SCAN traps a hole 0.78 eV from the valence-band top, at a charge of 0. Methods can differ by half an eV or more on such a carrier, even on one structure.", "The following capture's numbers are only for information, and aren't settled, since one of its two states isn't counted as stable. At a charge of 0 the defect can capture an electron from the conduction-band bottom, which frees 3.39 eV. The atoms then move, by 2.6 amu^½ Å in mass-weighted distance, and give 1.42 eV to phonons, so the emission peaks at 1.96 eV. Of that relaxation, 0.42 eV is the correction for the cell's size, mostly for the ions' polarisation beyond it. The motion and its forces are only those within the cell. By the forces that set off that motion, the phonons' mean energy is 55 meV, and so the Huang–Rhys factor is 26. That makes the band 0.66 eV wide at half its height in the cold, and 0.74 eV at 300 K. The two states' parabolas cross 0.68 eV up, which is the classical barrier to capture without light. Any error in HSE06's gap passes into these energies. This capture is at the level (0/−1), 0.81 eV above the valence-band top and 3.39 eV below the conduction-band bottom. That isn't among the levels above, since the state at a charge of 0 misses being stable by 0.09 eV where it comes nearest. In that state, with one unpaired electron and 89% of the atoms' spin on two O, it has 6 O at 1.88 to 2.19 Å, where Ti had 6 O at 1.84 to 2.20 Å."]}, "run_times": {"this_property": ["Our DFT code, r²SCAN single point, 2 runs (5 atoms): 6 s (128 k-points) and 8 s (9×9×9 k-mesh) on 4 vCPUs (AMD EPYC).", "Our DFT code, HSE06 single point with band energies (5 atoms, 128 k-points, bands at 2 k-points): 14 s on 16 vCPUs (AMD EPYC).", "Our DFT code, r²SCAN single point with band energies (5 atoms, 250 k-points, bands at 4 k-points): 6 s on 4 vCPUs (AMD EPYC).", "Our DFT code, r²SCAN DFPT Γ-point phonons, permittivity and Born charges with their ground state (5 atoms, 128 k-points, 128-point k-mesh for the density and further k-points of its own for the field's response): 19 s on 4 vCPUs (AMD EPYC).", "pydefect, finite-size charge corrections, 25 runs: 2 to 3 s each on 4 vCPUs, summing to 60 s.", "Its runs, timed or not, include those on the perfect crystal, and the semilocal search for the defect's structures."]}}